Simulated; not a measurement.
{"formula": "Sr3CaMn2FeO10", "space_group": "I4mm", "property": "magnetocrystalline anisotropy and orbital moments", "method": {"name": "r²SCAN with spin–orbit coupling, by second variation with a local stand-in for r²SCAN's exchange–correlation kernel in the spins' response", "program": "dft", "known_error": "On 20 ferromagnetic metals in our tests, given their measured structures and orders, it had the measured easy direction for 15 and the anisotropy constant within a factor of two for 10, but another order can reverse its sign."}, "notes": ["These values belong to the calculated collinear order, which may well not be the real one, and another order would have others.", "The finest k-mesh has 1,600 points, with 116 empty bands and a smearing of 0.1 eV.", "An element's sites are numbered as they come in the structure.", "The remaining notes are on the crystal's structure and ground state.", "r²SCAN+U can choose the wrong magnetic order, or give one to a crystal that really has none."], "caution": "The crystal's structure or ground state is in some doubt; see the notes after the results.", "values": {"anisotropy_constant_MJ_per_m3": null}, "structure": {"cell": {"a": 3.802, "c": 27.574}, "sites": [["Sr", "2a", 0, 0, 0], ["Sr", "2a", 0, 0, 0.134], ["Sr", "2a", 0, 0, 0.4023], ["Ca", "2a", 0, 0, 0.2701], ["Mn", "2a", 0, 0, 0.5624], ["Mn", "2a", 0, 0, 0.8401], ["Fe", "2a", 0, 0, 0.7032], ["O", "2a", 0, 0, 0.4935], ["O", "2a", 0, 0, 0.6334], ["O", "2a", 0, 0, 0.7714], ["O", "2a", 0, 0, 0.909], ["O", "4b", 0, 0.5, 0.0639], ["O", "4b", 0, 0.5, 0.2044], ["O", "4b", 0, 0.5, 0.3377]], "relaxed_in": "r²SCAN+U (U = 1.7 eV on Mn and 2.5 eV on Fe)", "starting_structure": "a calculated one from the Materials Project"}, "ground_state": {"method": "r²SCAN+U", "program": "dft", "energy_above_hull_meV_per_atom": 41, "magnetic_order": "ferromagnetic", "kind_of_order_is_decided_in_this_method": false}, "notes_on_the_results": {"notes": ["None of the figures below is given as a value, since it is an oxide or a halide that comes out as a metal, which is often false and then spoils the anisotropy.", "Spin–orbit coupling is added to the collinear state by second variation. In r²SCAN the spin moments within atomic spheres are Mn1 2.53, Mn2 2.52, Fe 3.10, O2 0.10, O3 0.11, O5 0.06, O6 0.12, O7 0.06 μB. This calculation leaves out the U, so its moments and gap differ from the ground state's. The net spin moment gives μ₀M = 0.58 T. The magnetic atoms are taken to be those of Mn1, Mn2 and Fe.", "The spins come out lying in the plane at right angles to c. Along c they cost 0.0077 meV per magnetic atom more, so K = −0.0187 MJ/m³, to within about 0.0063 from the k-points and their smearing.", "Orbital moments within atomic spheres, in second variation, with the spins along c and then along a, and positive where parallel to the atom's spin: Mn1 −0.020 and −0.017; Mn2 −0.020 and −0.018; Fe 0.010 and 0.006; O1 0.000 and 0.002; O2 −0.001 and 0.003; O3 0.000 and 0.003; O5 0.003 and 0.001; O6 0.003 and 0.002; O7 0.003 and 0.001 μB.", "The remaining notes are on the crystal's structure and ground state.", "Another structure of this formula, one from the Materials Project in space group I4mm too but with its atoms arranged differently, lies 13 meV per atom below the crystal.", "The magnetic order is undecided, since the lowest states are too close to rank with confidence.", "The Fe ions lie on a symmetry axis and, by a rough count from the net moment, may have their d level partly filled, and no run started from a Jahn–Teller distortion that alternates from ion to ion. So r²SCAN+U could have missed a gap that needs such a distortion, or an order of the orbitals or charges.", "The crystal comes out as a metal with its U, which suits insulators: a U favours moments, and an order of charges or orbitals that would open a gap can be missed."]}, "run_times": {"this_property": ["r²SCAN single point with force-theorem magnetic anisotropy, 2 runs (17 atoms, 200 k-points, spin-polarised): 58 s and 2.2 min (1,600-point k-mesh for the non-self-consistent bands) on 16 vCPUs (AMD EPYC).", "pymatgen, Ewald sums of magnetic dipoles: 1 s on 4 vCPUs (AMD EPYC).", "Together these used 50 vCPU-minutes."]}}